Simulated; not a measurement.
{"series": "MoO2* → MoO* + O* on Mo₃Si(110)", "what_changes": "the layer that covers the face", "about": "These values are gathered from the members' own records, and the series may have further members that aren't given here. A pair of members is compared in the methods that have both. The methods disagree on it if two put it in opposite orders, each by more than any stated margin, and it's otherwise too close to tell if one is within that margin. Signs are counted likewise. A percentage is null where the mean size is within the margin. Agreement between methods doesn't show that they're right.", "quantities": [{"quantity": "the top above the reactants, in eV", "methods_and_checks": ["Plane-wave PAW DFT. rev-vdW-DF2 made the structures and vibrations, from starts that learned potentials proposed, and r²SCAN+rVV10, optB88-vdW and RPBE are single points on those structures. optB88-vdW is close kin to rev-vdW-DF2, so their agreement shows little. RPBE has no dispersion, so it binds large fragments too weakly, to the slab and to each other. A star marks what is adsorbed. Energies are electronic, with no zero-point energy unless they say so. PET-MAD ran with D3 dispersion. A covered cell keeps its whole layer, and no barrier to getting through that is counted. Against 15 barriers of small molecules on Ru, Rh, Ir and NiAl, derived from measurements (three are those of functionals that match molecular beams, one of them RPBE), the mean absolute error was 0.41 eV (46% of the mean size) in rev-vdW-DF2, 0.50 (55%) in r²SCAN+rVV10, 0.35 (39%) in optB88-vdW and 0.16 (18%) in RPBE. On average rev-vdW-DF2 put the 7 from the gas 0.56 eV (77%) too low, the 5 splittings on the surface 0.29 eV (31%) too low and the 3 recombinations 0.28 eV (22%) too high. In rev-vdW-DF2, 29 differences between them of over 0.2 eV (0.87 on average) were 58% off, and 86% had the right sign. So rev-vdW-DF2 missed our pass mark (0.2 eV and 25%, with differences under 50% off and 85% right in sign). RPBE met it. Trends between faces are barely tested. No measured case had a halogen, a precursor or a large ligand, or was on Mo or a silicide. That check is of clean faces. Among spectators only two values were checked, water's binding among O on Ru and CO's barrier to burning among O on Rh (with 0.44 of a layer, against the measured 0.5), and the mean absolute error was 0.18 eV (20% of the mean size) in rev-vdW-DF2, 0.33 (37%) in r²SCAN+rVV10, 0.18 (21%) in optB88-vdW and 0.27 (30%) in RPBE. These are too few for a pass."], "members": [{"member": "none", "rev-vdW-DF2": 1.22, "r²SCAN+rVV10": 1.28, "optB88-vdW": 1.21, "RPBE": 1.32}, {"member": "O*, 16 in the cell, or 11.8 a nm²", "note": "Its own record lists doubts. ", "rev-vdW-DF2": 1.37, "r²SCAN+rVV10": 1.36, "optB88-vdW": 1.32, "RPBE": 1.52}, {"member": "Si*, 20 in the cell, or 14.8 a nm²", "note": "Its own record lists doubts. ", "rev-vdW-DF2": 0.4, "r²SCAN+rVV10": 0.47, "optB88-vdW": 0.36, "RPBE": 0.28}], "agreement": {"margin": 0.05, "all methods but RPBE": {"on_each_member's_sign": {"agree": 3, "disagree": 0}, "on_each_pair's_order": {"agree": 3, "disagree": 0}}, "all methods": {"on_each_member's_sign": {"agree": 3, "disagree": 0}, "on_each_pair's_order": {"agree": 3, "disagree": 0}}, "r²SCAN+rVV10 against rev-vdW-DF2": {"on_each_member's_sign": {"agree": 3, "disagree": 0}, "on_each_pair's_order": {"agree": 3, "disagree": 0}, "mean_difference": 0.04, "mean_absolute_difference_as_percent_of_the_mean_size": 4.7, "mean_absolute_difference_in_changes_between_members_as_percent_of_their_mean_size": 8.2}, "optB88-vdW against rev-vdW-DF2": {"on_each_member's_sign": {"agree": 3, "disagree": 0}, "on_each_pair's_order": {"agree": 3, "disagree": 0}, "mean_difference": -0.0333, "mean_absolute_difference_as_percent_of_the_mean_size": 3.3, "mean_absolute_difference_in_changes_between_members_as_percent_of_their_mean_size": 4.1}, "RPBE against rev-vdW-DF2": {"on_each_member's_sign": {"agree": 3, "disagree": 0}, "on_each_pair's_order": {"agree": 3, "disagree": 0}, "mean_difference": 0.0433, "mean_absolute_difference_as_percent_of_the_mean_size": 12.4, "mean_absolute_difference_in_changes_between_members_as_percent_of_their_mean_size": 27.8}}}]}